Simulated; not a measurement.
{"formula": "Y3PdPt8", "space_group": "R3m", "property": "optical response and colour of a metal", "method": {"name": "r²SCAN", "program": "dft", "known_error": "In our tests on 21 metals, its reflectance near 633 nm missed the measured one by 4 percentage points in the median, but by 19 to 28 in copper, TiN and AuAl₂, and in an earlier test by 38 in VN."}, "notes": ["The spectrum is that of independent particles, without local fields or spin–orbit coupling. The free electrons' damping isn't calculated, but taken as 0.1 eV. The transitions between bands are smeared by 0.1 eV, and their lifetimes, which would smooth peaks and dips, are left out.", "A reflectance is a flat surface's at normal incidence, and the colour is that of its mirror reflection in daylight. They and ε are means over polarisations. The film is free-standing and has that mean ε, and the sunlight is AM1.5G. The sphere is far smaller than the wavelength, and a value for a range is a mean over photon energy.", "The lowest plasmon is taken as the first energy at which ε₁ rises through zero with an ε₂ under 2, or under 5 if that zero is sharp."], "structure": {"cell": {"a": 5.353, "c": 26.32}, "sites": [["Y", "3a", 0, 0, 0], ["Y", "3a", 0, 0, 0.1315], ["Y", "3a", 0, 0, 0.5226], ["Pd", "3a", 0, 0, 0.6402], ["Pt", "3a", 0, 0, 0.3209], ["Pt", "3a", 0, 0, 0.8209], ["Pt", "9b", 0.1667, 0.8333, 0.4047], ["Pt", "9b", 0.1681, 0.8319, 0.9038]], "relaxed_in": "r²SCAN", "starting_structure": "a calculated one from the Alexandria database"}, "values": {"unscreened_plasma_energy_of_free_electrons_eV": 3.67, "least_unscreened_plasma_energy_over_polarisations_eV": 3.62, "polarisation_of_plasmon_and_onset": "none, as they are those of the mean ε", "lowest_plasmon_eV": null, "interband_onset_eV": null, "reflectance_percent": {"450 nm": 59, "550 nm": 58, "633 nm": 58, "650 nm": 57}, "permittivity_at_633_nm": {"ε1": -0.79, "ε2": 25}, "interband_ε2": {"0.5 eV": 75, "0.75 eV": 59, "1 eV": 36, "1.25 eV": 35, "1.5 eV": 24, "2 eV": 25, "3 eV": 13, "5 eV": 6.9}, "plasmonic_quality_−ε1/ε2_at_633_nm": 0.03, "colour_CIELAB": {"L*": 81, "a*": -1, "b*": 0, "C*": 1}, "sunlight_absorbed_by_an_opaque_piece_percent": 38, "daylight_through_a_10_nm_film_percent": 19, "width_of_hyperbolic_range_eV": 0.0, "absorption_of_a_small_sphere_in_water_um2_per_um3": {"400 to 700 nm": 14, "700 to 1350 nm": 5.0}, "mean_interband_ε2_from_800_to_2500_nm": 43}, "ground_state": {"method": "r²SCAN", "program": "dft", "energy_above_hull_meV_per_atom": 33, "magnetic_order": "none"}, "notes_on_the_results": {"notes": ["The free electrons' plasma energy is 3.67 eV (3.6 across c and 3.8 along c). The mean ε₁ first rises through zero at 1.71 eV, but with an ε₂ of 23 that is too damped to count as a plasmon. The mean ε has no plasmon up to 24 eV.", "The mean ε₂ of the transitions between bands is already over 1 at 0.3 eV, the lowest energy that is looked at, so no onset is given.", "The absorption of a small sphere of it in water has no strong, clear peak between 0.5 and 5 eV, but rises to 69 μm² per μm³ by 5 eV. The sphere's plasmon needs ε₁ near −3.5 and a small ε₂.", "From 1.64 eV to 1.96 eV, ε₁ is negative for one polarisation and positive for another, and that is the widest of several such stretches. But to count as hyperbolic it has to be larger in size than ε₂ in both, and no such range is 0.05 eV wide. Within that stretch it comes nearest at 1.80 eV, where ε is 2.1 + 25i across c and −2.0 + 24i along c."]}, "run_times": {"this_property": ["r²SCAN single point with independent-particle optics (12 atoms, 256 k-points, 223 bands, k·p interpolation between the k-points): 3.0 min on 4 vCPUs (Intel Xeon)."]}}